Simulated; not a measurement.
{"formula": "NbCo5Ga4", "space_group": "P4/mmm", "property": "orbital make-up of the electronic states", "method": {"name": "r²SCAN, with Löwdin's projections of the states", "program": "our DFT code", "known_error": "In our tests on 61 crystals, our DFT code and VASP agreed within 0.05 eV on a centre and 1 point on a share nine times in ten, but another choice of orbitals often changes a share by 10 to 60% of itself, and typically moves a centre by 0.1 eV, or by 0.3 for an early metal's d and 0.7 for a metal's p."}, "notes": ["Our DFT code projects the states on free atoms' orbitals, made orthogonal by Löwdin's method, and our own script averages over energy, so counts and shares are approximate.", "A shell's centre is the mean energy of the middle 80% of its filled states, over all its element's atoms, and its marks are the means around their 10% and 90% points. Its count includes its share of the bonds, so a formally empty shell has one too.", "Energies are from the Fermi level, and states are counted down to −12 eV, or −17 for Nb 4d, Ga 4s and Ga 4p. A shell may have gaps between its marks, so its centre is a mean and needn't be a level. Weight in a distant band can pull a mark far out, and the centre too.", "Densities of states are of both spins, and are converged to about 5%, except beside narrow peaks and in dips. Those at the Fermi level are averaged over about 0.1 eV, so beside a steep edge they take in its tail.", "The rest of the states lies in shells that aren't named, such as most elements' outer s, or in no orbital, as between the atoms. Most metals' empty p shells aren't projected on, so their neighbours' counts and shares take in part of that weight.", "The remaining notes are on the crystal's structure and ground state.", "r²SCAN puts the magnetic metals Cr, Fe and Co too low in energy beside many of their compounds, so one that has been made can seem unstable, most of all where that element is among its competing phases.", "r²SCAN can give a metal moments that are too large, or that the real one lacks, and can choose the wrong order."], "caution": "The crystal's structure or ground state is in some doubt; see the notes after the results.", "values": {"filled_shells": {"Nb 4d": {"electrons_per_atom": 4.3, "centre_eV": -2.57, "lower_mark_eV": -4.6, "upper_mark_eV": -0.6}, "Co 3d": {"electrons_per_atom": 7.9, "centre_eV": -2.03, "lower_mark_eV": -4.0, "upper_mark_eV": -0.8}, "Ga 4s": {"electrons_per_atom": 1.1, "centre_eV": -7.7, "lower_mark_eV": -10.7, "upper_mark_eV": -4.0}, "Ga 4p": {"electrons_per_atom": 2.4, "centre_eV": -4.49, "lower_mark_eV": -9.0, "upper_mark_eV": -1.4}}, "states_at_the_fermi_level_per_eV_per_atom": 0.32, "mean_states_per_eV_per_atom_in_ranges_from_the_fermi_level": {"−1.5 to 0 eV": 1.17, "−0.3 to 0 eV": 0.41, "0 to 0.3 eV": 0.29, "0 to 1.5 eV": 0.53}, "shares_at_the_fermi_level_percent": {"Co 3d": 61, "Nb 4d": 17, "Ga 4p": 14, "Ga 4s": 1, "the rest": 7}, "states_at_the_fermi_level_per_eV_per_atom_of_its_element": {"Nb 4d": 0.52, "Co 3d": 0.39, "Ga 4s": 0.01, "Ga 4p": 0.11}}, "structure": {"cell": {"a": 2.883, "c": 14.81}, "sites": [["Nb", "1a", 0, 0, 0], ["Co", "1d", 0.5, 0.5, 0.5], ["Co", "2h", 0.5, 0.5, 0.1157], ["Co", "2h", 0.5, 0.5, 0.3104], ["Ga", "2g", 0, 0, 0.2116], ["Ga", "2g", 0, 0, 0.4041]], "relaxed_in": "r²SCAN", "starting_structure": "a calculated one from the Alexandria database"}, "ground_state": {"method": "r²SCAN", "program": "our DFT code", "energy_above_hull_meV_per_atom": 67, "magnetic_order": "antiferromagnetic"}, "notes_on_the_results": {"notes": ["Within 1.5 eV of the Fermi level the density of states, per eV and atom and averaged over about 0.1 eV, is highest (1.83) at −1.40 eV. It stays above half of that from −2.88 to −0.63 eV, which reaches beyond those 1.5 eV. Within 1.5 eV of the Fermi level it is lowest (0.28) at +0.20 eV.", "The remaining notes are on the crystal's structure and ground state.", "In its magnetic order, a distortion strains the crystal by up to 2.5%, which is averaged out in the structure that is given."]}, "run_times": {"this_property": ["Our DFT code, r²SCAN single point with density of states (20 atoms, 588 k-points, 3,168-point k-mesh for the density of states, spin-polarised): 5.4 min on 16 vCPUs (AMD EPYC)."]}}